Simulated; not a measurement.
{"formula": "Ba2CuGe2O7", "space_group": "P-42_1m", "property": "surface energy and band edges", "of": {"face": "(1 1 0)", "terminations": ["Ba, with 2 O at 0.60 Å beneath it as cut", "GeO, with 2 O at 0.75 Å beneath it as cut"]}, "method": {"name": "r²SCAN on a slab, with HSE06 for the band edges that are marked so", "program": "dft", "known_error": "Magnets with a gap are untested, and on ten faces of other crystals ionisation energies were on average 0.8 eV too low in r²SCAN and 0.4 eV off in HSE06, and up to 1.7 and 1.1 too low."}, "notes": ["The slab was started in the crystal's magnetic order, and no other was tried at the face.", "The band edges are the crystal's own, and leave out the face's states in the gap, which either side may hold.", "The moments are sizes, for each element's outermost atoms, however deep those lie. Each is within a sphere whose radius is about 0.4 of its atom's shortest bond, so a change in that bond at the face changes the value by that alone.", "The cut isn't flat, but goes round some atoms.", "The cut breaks 10.7 Ba–O (2.67 to 3.08 Å), 3.1 Cu–O (1.94 Å) and 1.5 Ge–O (1.80 Å) bonds per nm², for the two new faces together.", "The slab's two sides differ, so its energy and stress are their means, and any pair of numbers is in the order of the terminations.", "The slab's atoms weren't shaken in DFT, so any distortion that orders the orbitals at the face may have been missed. In our tests with a U on six faces whose ions have a choice of orbitals, shaking lowered two surface energies, by 12 and 23%.", "The slab is bare and stoichiometric. A learned potential (PET-OMat) chose its cut and starting positions, from which r²SCAN relaxed it, with its middle held. A reconstruction may have been missed.", "The remaining notes are on the crystal's structure and ground state.", "r²SCAN can choose the wrong magnetic order, or give one to a crystal that really has none."], "caution": "The crystal's structure or ground state is in some doubt; see the notes after the results.", "values": {"mean_surface_energy_J_per_m2": 0.84, "ionisation_energy_eV": [4.04, 6.09], "electron_affinity_eV": [2.61, 4.67], "ionisation_energy_hse06_eV": [5.41, 7.21], "electron_affinity_hse06_eV": [1.46, 3.26], "empty_surface_states_below_conduction_bottom_eV": 0.39, "mean_tensile_surface_stress_averaged_over_directions_N_per_m": -0.3, "outer_atoms_move_out_from_slab_middle_A": [{"Ba": -0.26}, {"Ge": -0.29, "O": -0.03}], "moment_within_spheres_of_topmost_atoms_μB": [{"Cu": 0.68}, {"Cu": 0.6}], "their_moment_within_spheres_in_the_crystal_μB": [{"Cu": 0.68}, {"Cu": 0.68}]}, "structure": {"cell": {"a": 8.513, "c": 5.418}, "sites": [["Ba", "4e", 0.1664, 0.6664, 0.4922], ["Cu", "2a", 0, 0, 0], ["Ge", "4e", 0.3615, 0.8615, 0.0226], ["O", "2c", 0, 0.5, 0.8497], ["O", "4e", 0.3667, 0.8667, 0.7045], ["O", "8f", 0.0816, 0.1856, 0.8355]], "relaxed_in": "r²SCAN", "starting_structure": "a calculated one from the Materials Project", "slab": {"atoms": 72, "thickness_A": 18.1, "surface_cell": {"a": 5.42, "b": 12.04, "gamma": 90.0}}}, "ground_state": {"method": "r²SCAN", "program": "dft", "energy_above_hull_meV_per_atom": 29, "magnetic_order": "antiferromagnetic"}, "notes_on_the_results": {"notes": ["The remaining notes are on the crystal's structure and ground state.", "In rougher runs, whose k-points may differ, another magnetic order lies only 2.7 meV per Cu above the one that is given, and has a gap in r²SCAN that is about 0.3 eV narrower.", "Without a U, the gap in r²SCAN of a compound with moments on an open d shell can be several times too narrow."]}, "run_times": {"this_property": ["The learned potential PET-OMat, first guess at the structure, which DFT may not use (24 atoms): 8 s on 4 vCPUs (Intel Xeon).", "The learned potential PET-OMat, screening and relaxations of candidate slabs, 4 runs: from 3.0 min (at most 200 atoms, 1 face) to 7.2 min (at most 96 atoms, 11 faces) on 16 vCPUs (Intel Xeon), summing to 17 min.", "r²SCAN relaxation in a fixed cell, 6 runs (spin-polarised, cell with vacuum): from 75 s (48 atoms, 6 k-points, 7 steps) to 13 min (144 atoms, 6 k-points, 8 steps) on 16 vCPUs (AMD EPYC), summing to 26 min.", "r²SCAN single point, 10 runs (spin-polarised): from 39 s (24 atoms, 108 k-points) to 6.9 min (96 atoms, 12 k-points, cell with vacuum) on 16 vCPUs (AMD EPYC), summing to 24 min.", "r²SCAN single point (144 atoms, 12 k-points, spin-polarised, cell with vacuum): 7.3 min on 32 vCPUs (AMD EPYC).", "r²SCAN single point, 2 runs (24 atoms, spin-polarised): 41 s (32 k-points) and 48 s (36 k-points) on 4 vCPUs (AMD EPYC).", "r²SCAN single point with band energies (144 atoms, 12 k-points, bands at 17 k-points, spin-polarised, cell with vacuum): 13 min on 32 vCPUs (AMD EPYC).", "r²SCAN single point with band energies (24 atoms, 16 k-points, bands at 1 k-point, spin-polarised): 25 s on 4 vCPUs (AMD EPYC).", "r²SCAN single point with band energies, 2 runs (72 atoms, spin-polarised, cell with vacuum): 5.5 min (12 k-points, bands at 29 k-points) and 6.4 min (18 k-points, bands at 22 k-points) on 16 vCPUs (AMD EPYC).", "HSE06 single point with band energies (24 atoms, 16 k-points, bands at 2 k-points, spin-polarised): 67 s on 16 vCPUs (AMD EPYC).", "HSE06 single point (96 atoms, 4 k-points, spin-polarised, cell with vacuum): 4.3 h on 32 vCPUs (AMD EPYC).", "HSE06 single point (48 atoms, 6 k-points, spin-polarised, cell with vacuum): 1.8 h on 16 vCPUs (AMD EPYC).", "Together these used 199 vCPU-hours.", "These runs were for 3 cuts of its faces together."]}}